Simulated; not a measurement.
{"formula": "CdAl4P4Se", "space_group": "R3m", "property": "spin–orbit splittings at the band edges", "method": {"name": "r²SCAN with spin–orbit coupling", "program": "dft", "known_error": "In our tests on 11 semiconductors with no atom heavier than tellurium, r²SCAN's split-off energies were typically 5% under the measured ones (in Carrier and Wei, arXiv:cond-mat/0403409), while its gaps are usually too narrow, and its spin splittings have had only one test against measurement (Sakano et al., arXiv:1205.3005)."}, "notes": ["The bands, and so the gap, were made self-consistent with spin–orbit coupling, with no atom moved.", "Coordinates of k are in the reciprocal axes of the conventional cell.", "The remaining notes are on the crystal's structure and ground state.", "The gap in r²SCAN is typically 20 to 30% too narrow, by our tests."], "values": {"r²SCAN_gap_without_the_coupling_eV": 1.87, "r²SCAN_gap_with_the_coupling_eV": 1.77, "valence_top_at": "Γ", "conduction_bottom_at": "zone-boundary point k = (0, 0.5, 1)", "valence_spin_splitting_meV": 0, "valence_spin_splitting_coefficient_α_eV_Å": "under 0.05", "conduction_spin_splitting_meV": 0, "conduction_spin_splitting_coefficient_α_eV_Å": "under 0.05"}, "structure": {"cell": {"a": 3.923, "c": 49.153}, "sites": [["Cd", "3a", 0, 0, 0], ["Al", "3a", 0, 0, 0.1938], ["Al", "3a", 0, 0, 0.3992], ["Al", "3a", 0, 0, 0.5909], ["Al", "3a", 0, 0, 0.7965], ["P", "3a", 0, 0, 0.0507], ["P", "3a", 0, 0, 0.2423], ["P", "3a", 0, 0, 0.4477], ["P", "3a", 0, 0, 0.845], ["Se", "3a", 0, 0, 0.6396]], "relaxed_in": "r²SCAN", "starting_structure": "a calculated one, made by putting other elements into a structure from the Materials Project or the Crystallography Open Database and relaxing it with the learned potential PET-OMat"}, "ground_state": {"method": "r²SCAN", "program": "dft", "energy_above_hull_meV_per_atom": 32, "magnetic_order": "none"}, "notes_on_the_results": {"notes": ["Without the coupling, neither edge is a threefold level that lies clear of the other bands, so no split-off energy is given.", "Spins at the valence edge: the band's two branches lie within 1 meV of each other. Near Γ they have no splitting that is linear in k, or one with a coefficient under 0.05 eV Å.", "Spins at the conduction edge: the band's two branches lie within 1 meV of each other. Near the zone-boundary point k = (0, 0.5, 1) they have no splitting that is linear in k, or one with a coefficient under 0.05 eV Å."]}, "run_times": {"this_property": ["r²SCAN+SOC single point with band energies (10 atoms, 49 k-points, with a search for the band edges over many further k-points): 21 s on 16 vCPUs (AMD EPYC)."]}}